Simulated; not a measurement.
{"formula": "Sr2Cu3AuSn4", "space_group": "P-4m2", "property": "orbital make-up of the electronic states", "method": {"name": "r²SCAN, with Löwdin's projections of the states", "program": "our DFT code", "known_error": "In our tests on 61 crystals, our DFT code and VASP agreed within 0.05 eV on a centre and 1 point on a share nine times in ten, but another choice of orbitals often changes a share by 10 to 60% of itself, and typically moves a centre by 0.1 eV, or by 0.3 for an early metal's d and 0.7 for a metal's p."}, "notes": ["Our DFT code projects the states on free atoms' orbitals, made orthogonal by Löwdin's method, and our own script averages over energy, so counts and shares are approximate.", "A shell's centre is the mean energy of the middle 80% of its filled states, over all its element's atoms, and its marks are the means around their 10% and 90% points. Its count includes its share of the bonds, so a formally empty shell has one too.", "Energies are from the Fermi level, and states are counted down to −12 eV, or −17 for Sn 5s and Sn 5p. A shell may have gaps between its marks, so its centre is a mean and needn't be a level. Weight in a distant band can pull a mark far out, and the centre too.", "Densities of states are of both spins, and are converged to about 5%, except beside narrow peaks and in dips. Those at the Fermi level are averaged over about 0.1 eV, so beside a steep edge they take in its tail.", "The rest of the states lies in shells that aren't named, such as most elements' outer s, or in no orbital, as between the atoms. Most metals' empty p shells aren't projected on, so their neighbours' counts and shares take in part of that weight.", "The empty d shell of Sr is projected on for the shares, and not for the counts.", "The d shell of Sr is wide enough to take in part of the neighbours' states, so its weight at the Fermi level can be too high.", "These states are calculated without spin–orbit coupling, which would split Au 5d and Sn 5p.", "The remaining notes are on the crystal's structure and ground state.", "r²SCAN puts grey tin, the reference for Sn, about 0.1 eV per atom too far below white tin, the metal (against the real difference in Mehl et al., arXiv:2010.07168). So a metal's formation energy can be about 0.1 eV too high for each Sn atom, as our fit to measured intermetallics also finds, with a wide scatter. That changes its energy above the hull only where elemental Sn is a competing phase."], "values": {"filled_shells": {"Cu 3d": {"electrons_per_atom": 9.8, "centre_eV": -3.16, "lower_mark_eV": -3.8, "upper_mark_eV": -2.4}, "Au 5d": {"electrons_per_atom": 9.7, "centre_eV": -5.05, "lower_mark_eV": -5.9, "upper_mark_eV": -3.5}, "Sn 5s": {"electrons_per_atom": 1.6, "centre_eV": -7.4, "lower_mark_eV": -9.5, "upper_mark_eV": -2.3}, "Sn 5p": {"electrons_per_atom": 3.3, "centre_eV": -2.72, "lower_mark_eV": -6.0, "upper_mark_eV": -0.5}}, "states_at_the_fermi_level_per_eV_per_atom": 0.37, "mean_states_per_eV_per_atom_in_ranges_from_the_fermi_level": {"−1.5 to 0 eV": 0.47, "−0.3 to 0 eV": 0.4, "0 to 0.3 eV": 0.37, "0 to 1.5 eV": 0.3}, "shares_at_the_fermi_level_percent": {"Sn 5p": 52, "Sr 4d": 19, "Cu 3d": 9, "Sn 5s": 7, "Au 5d": 3, "the rest": 10}, "states_at_the_fermi_level_per_eV_per_atom_of_its_element": {"Sr 4d": 0.35, "Cu 3d": 0.11, "Au 5d": 0.12, "Sn 5s": 0.067, "Sn 5p": 0.48}}, "structure": {"cell": {"a": 4.579, "c": 10.873}, "sites": [["Sr", "2g", 0, 0.5, 0.2436], ["Cu", "1a", 0, 0, 0], ["Cu", "2g", 0, 0.5, 0.629], ["Au", "1b", 0.5, 0.5, 0], ["Sn", "1c", 0.5, 0.5, 0.5], ["Sn", "1d", 0, 0, 0.5], ["Sn", "2g", 0, 0.5, 0.8667]], "relaxed_in": "r²SCAN", "starting_structure": "a calculated one from the Alexandria database"}, "ground_state": {"method": "r²SCAN", "program": "our DFT code", "energy_above_hull_meV_per_atom": 30, "magnetic_order": "none"}, "notes_on_the_results": {"notes": ["Within 1.5 eV of the Fermi level the density of states, per eV and atom and averaged over about 0.1 eV, is highest (0.55) at −1.15 eV. Within 1.5 eV of the Fermi level it is lowest (0.20) at +1.05 eV."]}, "run_times": {"this_property": ["Our DFT code, r²SCAN single point with density of states, 2 runs (10 atoms, 256 k-points, 1,176-point k-mesh for the density of states): 38 to 42 s each on 16 vCPUs (AMD EPYC).", "Of these, the runs added for the analysis of the shells (methods run: r²SCAN) used 10 vCPU-minutes.", "Of these, the runs added for the analysis of the Fermi level (methods run: r²SCAN) used 11 vCPU-minutes.", "A calculation may also rest on runs that weren't added for it."]}}